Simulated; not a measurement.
{"material": "amorphous SiO₂/largely crystalline HfO₂ with an oxide layer of 75% Ac and 25% Pm", "family": "dipole layers between amorphous silica and largely crystalline hafnia", "design": {"dopant": "Ac", "codopant": "Pm", "share": 25}, "added_cations_1e14_per_cm2": {"Ac": 5.44, "Pm": 1.81}, "method": "Learned potentials made this structure. NEP89 quenched the two films, and PET-MAD relaxed them, and then, with every mass set to 25 u, melted the middle of the stack at 5000 K, held it at 3200 K for 4.5 ps, cooled it to 1400 K in 9 ps and then to 100 K, and relaxed it. r²SCAN in our DFT code at 500 eV (PAW, Γ point, dipole correction) then relaxed it for up to 12 steps, towards 0.12 eV/Å. Atoms tagged 0 stayed where the potentials put them, and those tagged 2 moved as one body. The undoped stacks' and crystalline oxides' values were calculated beforehand in our DFT code, with the same PAW files. A threshold shift is the vacuum step of a blank, which is the same stack with a layer of HfO₂, less this stack's. The learned potential is poor for open 4f shells, so it melted La in place of Pm, and only the DFT relaxation tells the two apart. There Pm is trivalent, with its 4f electrons held in the core, so their levels are left out of the gap.", "check_against_measurements": "This method missed its check: for six elements, differences between mean shifts were 0.32 V off, where 0.25 was allowed and predicting no change gives 0.44. That supports a large change's direction, and not its size. The other quantities are unchecked. No measured shift was compared for Ac. No measured shift was compared for Pm.", "limits": "There is no silicon channel, gate metal or fixed charge, and the layer was put at the interface by hand. The potentials have no explicit long-range electrostatics. PET-MAD's energies favour large dipoles more than r²SCAN's do, so it probably exaggerates differences between layers. The slab's free faces can set its gap. The melt's height is fixed by an assumed volume for each oxide, which the added thickness mostly repeats.", "note": "This is one small glass. Its step scatters from glass to glass by 0.6 to 1.2 V, depending on the layer, so only the mean of many is a prediction. A state's shares are as our DFT code divides it among the atoms, and another division would give other shares.", "caution": "Some of these results are doubtful; see the notes after them.", "zero_of_the_shifts": "The blank only adds HfO₂ to HfO₂, which should shift nothing, yet its vacuum step lies 0.26 ± 0.05 V from that of the stack with no layer, for an unknown cause. So the zero of these shifts is unsure by about that much, and those from the blank were mostly more negative than the measured ones.", "threshold_shift_of_all_cells_V": {"mean": -0.536, "standard_error": 0.059, "cells": 127, "mean_from_the_stack_with_no_layer": -0.267}, "r2SCAN": {"vacuum_step_hafnia_less_silica_eV": -2.166, "slab_gap_eV": 3.439, "highest_filled_state_shares": {"Si": 0.03, "O": 0.94, "Hf": 0.0, "Pm": 0.0, "Ac": 0.03}, "lowest_empty_state_shares": {"Si": 0.0, "O": 0.41, "Hf": 0.59, "Pm": 0.0, "Ac": 0.0}, "threshold_shift_V": 0.77, "largest_force_left_eV_per_angstrom": 0.312, "dopants": {"Ac": {"effective_coordination_number": 5.14, "oxygen_bond_angstrom": 2.5, "share_of_its_oxygens_on_Si": 0.76, "share_of_its_oxygens_on_Hf": 0.36}, "Pm": {"effective_coordination_number": 6.2, "oxygen_bond_angstrom": 2.431, "share_of_its_oxygens_on_Si": 0.5, "share_of_its_oxygens_on_Hf": 0.57}}, "Si_O_Si_bridges": 37, "oxygens_on_one_Si": 21, "O_O_bonds": 0}, "structure_from_the_learned_potentials": {"cell_angstrom": [10.5, 10.5, 30.0], "elements": "Si O O Si O O O O O O O O O O Si O O O O Si O Si O Si O O O Si O O Si O Si Si O O O O O Si O O Si Si Si Si Si O O O O O O Si Si O O O Si Si Si Si O O O O O O Si Si O O O O Hf O O Hf Hf O O Hf O O O O O Hf Hf O O Hf Hf O O Hf O O O O O Hf O O O Hf Hf Hf O O Hf O O O Hf O O O O O O O O Hf O Hf Hf Hf Hf O O O O O O O O Hf Hf Hf Hf O O O O O O Pm O Ac Ac Pm O Ac Ac Ac O Ac O O O O O O", "tags": "10011111001101001000000010101101100110010001010000011001001111001111100122122122222111111222112121112121222112121222112211221121211122121222111111111111111111111111", "positions_angstrom": [[6.4, 5.986, 9.529], [6.033, 1.217, 6.4], [3.886, 8.082, 8.716], [3.315, 2.861, 11.407], [4.056, 0.744, 14.086], [2.855, 8.956, 11.748], [9.322, 0.814, 10.402], [6.818, 5.0, 10.652], [4.447, 2.524, 8.126], [1.002, 2.716, 5.363], [2.356, 2.602, 12.65], [4.869, 2.461, 11.837], [8.086, 0.843, 8.085], [1.374, 7.97, 9.796], [3.244, 1.565, 8.656], [6.092, 9.52, 7.932], [3.409, 4.449, 10.966], [9.304, 9.105, 8.134], [6.905, 5.936, 6.128], [1.547, 9.244, 5.966], [5.449, 5.414, 8.378], [9.769, 4.477, 8.595], [0.288, 3.91, 7.495], [2.596, 6.413, 6.09], [8.759, 2.849, 17.572], [10.462, 9.365, 5.687], [6.928, 1.689, 10.36], [6.982, 0.121, 7.102], [10.294, 6.639, 13.859], [4.436, 6.883, 11.479], [2.14, 1.703, 5.978], [7.264, 3.1, 12.681], [9.637, 7.93, 13.175], [4.805, 9.402, 8.903], [7.857, 9.764, 6.034], [8.817, 3.178, 9.087], [3.245, 6.288, 16.56], [8.753, 5.523, 7.905], [1.642, 5.239, 5.492], [5.345, 10.317, 13.92], [5.622, 3.816, 6.227], [9.032, 7.354, 6.071], [8.516, 5.862, 6.341], [6.451, 1.972, 11.887], [4.952, 2.414, 6.576], [9.716, 3.241, 16.284], [9.152, 8.893, 6.499], [4.192, 6.049, 6.07], [2.104, 0.169, 5.426], [2.278, 7.878, 5.384], [9.487, 4.816, 5.48], [2.853, 1.96, 10.15], [9.423, 4.736, 15.767], [5.515, 5.344, 6.743], [2.284, 7.912, 8.467], [5.187, 9.36, 10.506], [2.138, 6.531, 7.644], [2.01, 1.713, 7.614], [8.362, 1.676, 9.478], [4.811, 5.705, 16.362], [1.584, 8.007, 11.389], [3.333, 5.726, 11.965], [3.814, 0.082, 8.494], [1.738, 9.137, 7.57], [10.185, 5.099, 10.009], [5.086, 8.926, 13.098], [6.898, 7.443, 9.485], [6.762, 2.589, 15.726], [4.436, 8.516, 11.698], [0.465, 4.179, 5.905], [3.65, 2.209, 5.628], [0.261, 8.612, 12.08], [7.474, 10.095, 24.571], [2.226, 3.084, 24.588], [7.679, 8.581, 20.503], [2.226, 10.088, 24.576], [4.669, 6.581, 24.637], [2.515, 8.607, 20.517], [6.098, 3.084, 23.097], [9.913, 3.088, 24.634], [7.473, 3.091, 24.564], [0.853, 10.089, 23.104], [9.915, 6.591, 24.628], [9.92, 2.146, 15.103], [8.785, 10.342, 20.28], [6.498, 8.416, 18.931], [3.041, 2.743, 19.451], [6.352, 2.948, 17.56], [7.72, 4.579, 20.48], [2.226, 6.591, 24.587], [4.669, 3.079, 24.632], [0.855, 3.09, 23.113], [2.574, 4.642, 20.526], [8.815, 2.82, 20.345], [10.238, 4.838, 22.819], [2.88, 2.599, 17.306], [2.262, 8.336, 22.625], [1.055, 9.985, 21.001], [6.31, 10.115, 21.02], [3.796, 7.773, 19.04], [7.51, 8.338, 22.62], [2.013, 6.726, 18.198], [10.237, 8.34, 22.813], [4.3, 5.304, 20.065], [2.265, 4.841, 22.632], [8.768, 8.339, 24.202], [3.518, 1.331, 24.21], [7.385, 1.324, 20.5], [6.747, 4.798, 18.732], [7.512, 4.846, 22.615], [2.046, 1.299, 20.45], [4.669, 10.081, 24.635], [0.522, 1.28, 19.125], [9.915, 10.089, 24.627], [8.765, 1.339, 24.198], [7.509, 1.339, 22.613], [0.66, 3.293, 17.116], [3.454, 10.379, 19.994], [10.237, 1.342, 22.814], [4.982, 1.332, 22.813], [9.338, 5.108, 19.31], [9.247, 7.973, 19.417], [4.987, 4.835, 22.822], [3.518, 8.331, 24.21], [6.349, 3.088, 20.978], [5.504, 6.572, 19.164], [8.765, 4.838, 24.202], [10.202, 9.79, 18.912], [6.099, 10.085, 23.102], [1.028, 3.169, 20.971], [6.718, 1.219, 18.62], [2.3, 0.842, 16.764], [2.262, 1.344, 22.625], [4.986, 8.332, 22.819], [5.483, 5.454, 14.953], [7.475, 6.59, 24.581], [4.693, 1.744, 17.308], [0.856, 6.589, 23.11], [6.104, 6.585, 23.107], [3.521, 4.832, 24.215], [10.356, 3.362, 19.082], [4.669, 4.214, 17.09], [6.771, 6.574, 20.839], [1.836, 6.624, 20.642], [9.188, 9.153, 14.097], [6.445, 0.654, 12.938], [2.724, 3.192, 15.37], [4.965, 3.358, 14.312], [8.532, 7.333, 12.128], [1.427, 5.347, 14.987], [8.755, 6.649, 17.331], [4.9, 10.094, 18.05], [9.325, 9.688, 17.201], [8.588, 9.044, 10.215], [8.209, 0.359, 15.444], [1.759, 1.108, 14.44], [1.88, 6.495, 11.871], [8.772, 4.899, 11.894], [3.386, 5.222, 13.465], [5.979, 9.976, 15.369], [0.575, 6.75, 16.905], [1.388, 8.608, 18.803], [5.789, 6.702, 17.177], [1.583, 4.843, 18.792]]}, "structure_after_r2SCAN": {"cell_angstrom": [10.5, 10.5, 30.0], "elements": "Si O O Si O O O O O O O O O O Si O O O O Si O Si O Si O O O Si O O Si O Si Si O O O O O Si O O Si Si Si Si Si O O O O O O Si Si O O O Si Si Si Si O O O O O O Si Si O O O O Hf O O Hf Hf O O Hf O O O O O Hf Hf O O Hf Hf O O Hf O O O O O Hf O O O Hf Hf Hf O O Hf O O O Hf O O O O O O O O Hf O Hf Hf Hf Hf O O O O O O O O Hf Hf Hf Hf O O O O O O Pm O Ac Ac Pm O Ac Ac Ac O Ac O O O O O O", "tags": "10011111001101001000000010101101100110010001010000011001001111001111100122122122222111111222112121112121222112121222112211221121211122121222111111111111111111111111", "positions_angstrom": [[6.384, 5.98, 9.548], [6.033, 1.217, 6.4], [3.886, 8.082, 8.716], [3.46, 2.864, 11.371], [4.624, 0.643, 13.964], [3.135, 8.854, 11.828], [9.306, 0.914, 10.442], [6.837, 4.974, 10.64], [4.447, 2.524, 8.126], [1.002, 2.716, 5.363], [2.404, 2.807, 12.581], [4.949, 2.312, 11.874], [8.086, 0.843, 8.085], [1.542, 7.886, 9.912], [3.244, 1.565, 8.656], [6.092, 9.52, 7.932], [3.677, 4.388, 10.767], [9.304, 9.105, 8.134], [6.905, 5.936, 6.128], [1.547, 9.244, 5.966], [5.449, 5.414, 8.378], [9.769, 4.477, 8.595], [0.288, 3.91, 7.495], [2.596, 6.413, 6.09], [9.544, 2.754, 17.409], [10.462, 9.365, 5.687], [6.872, 1.68, 10.177], [6.982, 0.121, 7.102], [10.396, 6.188, 13.521], [4.768, 6.86, 11.223], [2.14, 1.703, 5.978], [7.357, 2.92, 12.587], [9.881, 7.656, 13.1], [4.805, 9.402, 8.903], [7.857, 9.764, 6.034], [8.787, 3.207, 9.036], [4.332, 6.444, 15.865], [8.753, 5.523, 7.905], [1.642, 5.239, 5.492], [5.862, 10.168, 13.769], [5.622, 3.816, 6.227], [9.032, 7.354, 6.071], [8.516, 5.862, 6.341], [6.536, 1.84, 11.734], [4.952, 2.414, 6.576], [10.461, 3.23, 16.151], [9.152, 8.893, 6.499], [4.192, 6.049, 6.07], [2.104, 0.169, 5.426], [2.278, 7.878, 5.384], [9.487, 4.816, 5.48], [2.911, 1.912, 10.18], [10.119, 4.721, 15.69], [5.515, 5.344, 6.743], [2.284, 7.912, 8.467], [5.311, 9.402, 10.468], [2.138, 6.531, 7.644], [2.01, 1.713, 7.614], [8.375, 1.713, 9.435], [5.878, 5.835, 15.776], [1.871, 7.871, 11.486], [3.825, 5.623, 11.796], [3.814, 0.082, 8.494], [1.738, 9.137, 7.57], [10.248, 5.057, 10.001], [5.474, 8.739, 13.034], [6.9, 7.425, 9.42], [7.624, 2.572, 15.451], [4.712, 8.456, 11.652], [0.465, 4.179, 5.905], [3.65, 2.209, 5.628], [0.65, 8.469, 12.349], [8.615, 10.145, 24.172], [3.367, 3.134, 24.189], [8.699, 8.633, 20.019], [3.367, 10.138, 24.177], [5.81, 6.63, 24.238], [3.444, 8.545, 20.033], [7.24, 3.134, 22.697], [11.054, 3.137, 24.235], [8.614, 3.141, 24.165], [1.994, 10.139, 22.705], [11.056, 6.641, 24.229], [10.684, 2.221, 14.888], [9.804, 10.425, 19.762], [7.375, 8.525, 18.543], [4.039, 2.853, 19.08], [7.159, 3.001, 17.258], [8.702, 4.659, 20.082], [3.367, 6.641, 24.187], [5.811, 3.128, 24.233], [1.996, 3.14, 22.714], [3.567, 4.829, 20.077], [9.816, 2.841, 20.084], [11.38, 4.888, 22.42], [3.565, 2.446, 17.02], [3.403, 8.386, 22.225], [2.12, 10.014, 20.594], [7.398, 10.153, 20.657], [4.723, 7.772, 18.51], [8.651, 8.388, 22.22], [3.034, 6.854, 17.354], [11.378, 8.39, 22.414], [5.323, 5.504, 19.808], [3.406, 4.891, 22.232], [9.909, 8.389, 23.802], [4.659, 1.381, 23.81], [8.376, 1.358, 20.074], [7.664, 4.827, 18.365], [8.653, 4.896, 22.216], [3.149, 1.336, 20.092], [5.81, 10.131, 24.236], [1.627, 1.359, 18.786], [11.056, 10.139, 24.228], [9.906, 1.389, 23.799], [8.65, 1.389, 22.214], [1.454, 3.32, 16.901], [4.447, 10.382, 19.526], [11.379, 1.392, 22.415], [6.123, 1.382, 22.414], [10.376, 5.143, 19.113], [10.151, 8.123, 18.76], [6.128, 4.885, 22.422], [4.659, 8.38, 23.811], [7.364, 3.113, 20.589], [6.511, 6.626, 18.689], [9.906, 4.888, 23.802], [11.236, 9.904, 18.411], [7.241, 10.134, 22.703], [2.091, 3.275, 20.592], [7.486, 1.196, 18.266], [3.065, 0.66, 16.545], [3.403, 1.393, 22.226], [6.127, 8.382, 22.42], [6.558, 5.454, 14.386], [8.616, 6.64, 24.181], [5.473, 1.836, 16.905], [1.997, 6.639, 22.71], [7.246, 6.635, 22.708], [4.662, 4.882, 23.816], [11.299, 3.406, 18.895], [5.68, 4.368, 16.558], [7.817, 6.651, 20.394], [2.681, 6.678, 20.519], [9.458, 8.534, 14.38], [6.818, 0.415, 12.602], [3.454, 3.054, 15.141], [5.676, 3.343, 14.229], [8.75, 7.438, 11.976], [1.975, 5.019, 14.403], [9.653, 6.995, 16.49], [5.8, 10.156, 17.624], [10.412, 10.007, 16.691], [8.44, 9.12, 10.184], [8.894, 0.444, 15.1], [2.35, 0.936, 14.242], [2.342, 6.38, 11.992], [8.821, 4.86, 11.919], [4.174, 5.039, 13.225], [6.628, 9.941, 15.18], [1.562, 6.835, 16.106], [2.313, 8.558, 18.338], [6.85, 6.778, 16.675], [2.72, 5.129, 18.278]]}, "notes_on_the_results": {"known_limit": "Where our DFT code holds a lanthanide's 4f shell in the core, it uses pslibrary's PAW files with an added f projector. That projector was set by agreement with VASP, so a repeat in VASP isn't wholly independent. "}, "run_times": ["melt and quench of 2 cells with the learned potential PET-MAD, 64 runs (164 atoms): 2,032 to 6,404 s each on 4 vCPUs (AMD EPYC, Intel Xeon).", "r²SCAN relaxation in our DFT code, 127 runs (164 atoms): 385 to 2,608 s each on 16 vCPUs (AMD EPYC, Intel Xeon).", "HSE06 single point in our DFT code, 4 runs (164 atoms): 927 to 1,540 s each on 16 vCPUs (AMD EPYC)."]}